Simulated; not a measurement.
{"formula": "YPt2Au", "space_group": "I4/mmm", "property": "Bader charges", "method": {"name": "r²SCAN, with Bader's analysis of the density", "program": "our DFT code", "known_error": "In our tests on over 100 crystals, our DFT code's and VASP's mean charges of an element differed by 0.01 e in the median, and by about 0.3 e at most, in perchlorates, where our DFT code's match a calculation with all the electrons."}, "notes": ["A Bader charge is not an oxidation state: in a salt it's usually smaller, and in an alloy it also counts how the atoms share the space.", "Our own script averages the atoms' charges, and gives any maximum of the density on a bond between two like atoms of a non-metal or metalloid to those atoms.", "Electrons between the atoms, as in an electride, count as an atom's unless the density has a maximum there.", "The values leave out spin–orbit coupling."], "values": {"mean_charges_e": {"Y": 1.81, "Pt": -0.69, "Au": -0.44}, "mean_basin_volumes_Å3": {"Y": 12.7, "Pt": 20.2, "Au": 19.3}}, "structure": {"cell": {"a": 4.184, "c": 8.263}, "sites": [["Y", "2a", 0, 0, 0], ["Pt", "4d", 0, 0.5, 0.25], ["Au", "2b", 0, 0, 0.5]], "relaxed_in": "r²SCAN", "starting_structure": "a calculated one from the Alexandria database"}, "ground_state": {"method": "r²SCAN", "program": "our DFT code", "energy_above_hull_meV_per_atom": 66, "magnetic_order": "none"}, "run_times": {"this_property": ["Our DFT code, r²SCAN single point with Bader charges (4 atoms, 3,200 k-points): 21 s on 4 vCPUs (Intel Xeon)."]}}